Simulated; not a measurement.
{"formula": "K3Y3PuSe8", "space_group": "R-3m", "property": "Bader charges", "method": {"name": "r²SCAN+rVV10, with Bader's analysis of the density", "program": "our DFT code", "known_error": "In our tests on over 100 crystals, our DFT code's and VASP's mean charges of an element differed by 0.01 e in the median, and by about 0.3 e at most, in perchlorates, where our DFT code's match a calculation with all the electrons."}, "notes": ["Sites are numbered by element in the order of the structure's list, and are given only where an element's atoms differ by 0.05 e or more.", "A Bader charge is not an oxidation state: in a salt it's usually smaller, and in an alloy it also counts how the atoms share the space.", "Our own script averages the atoms' charges, and gives any maximum of the density on a bond between two like atoms of a non-metal or metalloid to those atoms.", "The values leave out spin–orbit coupling.", "The remaining notes are on the crystal's structure and ground state.", "A partly filled 5f shell has several states in r²SCAN, and a calculation can end in one that is up to 0.1 eV per atom above the lowest, with another gap and another ranking of the magnetic orders.", "r²SCAN puts the filled 5f levels of plutonium too high and the empty ones too low, so the real gap may be much wider than r²SCAN's.", "r²SCAN+rVV10 can choose the wrong magnetic order, or give one to a crystal that really has none."], "caution": "The crystal's structure or ground state is in some doubt; see the notes after the results.", "structure": {"cell": {"a": 8.334, "c": 22.768}, "sites": [["K", "9d", 0.5, 0, 0.5], ["Y", "9e", 0.5, 0, 0], ["Pu", "3a", 0, 0, 0], ["Se", "6c", 0, 0, 0.264], ["Se", "18h", 0.1657, 0.8343, 0.0673]], "relaxed_in": "r²SCAN+rVV10", "starting_structure": "a calculated one from the Alexandria database"}, "values": {"mean_charges_e": {"K": 0.81, "Y": 1.97, "Pu": 1.84, "Se": -1.27}, "charges_of_unlike_sites_e": {"Se1": -1.38, "Se2": -1.24}, "mean_basin_volumes_Å3": {"K": 21.8, "Y": 15.2, "Pu": 20.1, "Se": 39.5}}, "ground_state": {"method": "r²SCAN+rVV10", "program": "our DFT code", "energy_above_hull_meV_per_atom": 40, "magnetic_order": "antiferromagnetic", "kind_of_order_is_decided_in_this_method": false}, "notes_on_the_results": {"notes": ["The basins leave out 2% of the cell, where the density is under 0.001 electrons per bohr³.", "The remaining notes are on the crystal's structure and ground state.", "The ground state's moments on plutonium are the spins alone, without the orbital moments that spin–orbit coupling brings. The real moments on plutonium, and their order, may be quite different, or they may vanish.", "The magnetic order is undecided, since the lowest states are too close to rank with confidence.", "The ground state's band edges weren't searched for again with spin–orbit coupling, so its gap with that may be too wide."]}, "run_times": {"this_property": ["Our DFT code, r²SCAN+rVV10 single point with Bader charges (30 atoms, 49 k-points, spin-polarised): 3.7 min on 16 vCPUs (Intel Xeon)."]}}